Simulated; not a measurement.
{"formula": "Ti4PdZn", "space_group": "P4/mmm", "property": "phonon-limited electrical resistivity", "method": {"name": "Harmonic phonons and their coupling to the electrons by linear response in r²SCAN, without spin–orbit coupling, and then the Boltzmann equation, whose result our own script scales to the converged plasma energy", "program": "dft", "known_error": "In our tests it gave 0.35 to 1.6 times the measured resistivities of 37 compounds, and typically 0.85 times."}, "notes": ["The mesh of phonons stands for a supercell 12 Å wide. The electrons' smearing of 0.4 eV, with which the phonons were calculated, can hide a weak charge-density wave. For the sums over the Fermi surface, the phonons and their coupling were interpolated onto a much denser mesh.", "The resistivity that is given without an axis is the inverse of the conductivity's mean over directions, the mean free path is a mean too, and the plasma energy a root mean square.", "In our tests on 20 superconductors, λ in r²SCAN was typically 1.5 times the value inferred from experiment."], "caution": "Some of these results are doubtful; see the notes after them.", "values": {"resistivity_300K_microohm_cm": 37, "resistivity_by_axis_300K_microohm_cm": {"a": 31, "c": 60}, "resistivity_rise_300K_percent_per_K": 0.37, "resistivity_77K_microohm_cm": 5.5, "resistivity_of_8nm_wire_along_best_of_three_axes_300K_microohm_cm": 42, "current_weighted_mean_free_path_300K_nm": 3.8, "drude_lifetime_300K_fs": 10, "electronic_thermal_conductivity_by_wiedemann_franz_300K_W_per_m_K": 20, "plasma_energy_eV": 3.6, "plasma_energy_by_axis_eV": {"a": 3.9, "c": 2.8}, "root_mean_square_fermi_speed_1e6_m_per_s": 0.33, "states_of_both_spins_at_fermi_level_per_eV_per_atom": 0.72, "electron_phonon_coupling_lambda": 0.41, "transport_electron_phonon_coupling": 0.44, "phonon_energy_below_which_half_of_the_transport_coupling_lies_meV": 16, "phonon_energy_below_which_half_of_the_resistivity_at_77K_lies_meV": 12}, "structure": {"cell": {"a": 3.068, "c": 10.188}, "sites": [["Ti", "2g", 0, 0, 0.3365], ["Ti", "2h", 0.5, 0.5, 0.1643], ["Pd", "1a", 0, 0, 0], ["Zn", "1d", 0.5, 0.5, 0.5]], "relaxed_in": "r²SCAN", "starting_structure": "a calculated one, made by putting other elements into a structure from the Materials Project or the Crystallography Open Database and relaxing it with the learned potential PET-OMat"}, "ground_state": {"method": "r²SCAN", "program": "dft", "energy_above_hull_meV_per_atom": 0, "magnetic_order": "none"}, "notes_on_the_results": {"notes": ["In μΩ cm, the resistivity is 1207 times the transport coupling, λ_tr, over the square of the plasma energy in eV, times 0.95 for how fully 300 K excites the phonons, and times 0.97 for the rest: the current favours the states that scatter least, and the bands change within kT of the Fermi level. The rise with temperature and the value at 77 K are by Ziman's formula, which at 77 K lay 10 to 80% above the full Boltzmann equation in our tests.", "The wire is a square one along a, the best of three directions at right angles, whose walls scatter every electron diffusely. Wires in other directions may differ: in our two tests on cubic metals, they gave up to 7% more in NiAl, and about twice as much in ReO₃.", "The mean free path isn't scaled to the converged plasma energy, and its convergence with the mesh for the Fermi surface wasn't checked. With an eighth of the points on the mesh for the Fermi surface, the resistivity comes out within 1%, and the wire's differs by under 1%. The full mesh's density of states is within 3% of the converged one. The phonons' own mesh wasn't refined. At q = (0, 0, 0.5), q = (0.5, 0, 0.5) and q = (0.5, 0.5, 0.5) in the reciprocal axes of the cell that is given, where a distortion would double the primitive cell, the phonons are merely interpolated, so an instability there could be missed."]}, "run_times": {"this_property": ["r²SCAN single point, 2 runs (6 atoms): 9 s (128 k-points) and 18 s (972 k-points) on 4 vCPUs (Intel Xeon).", "r²SCAN relaxation (6 atoms, 392 k-points, 2 steps): 16 s on 4 vCPUs (Intel Xeon).", "r²SCAN DFPT electron–phonon coupling with its ground state, Boltzmann resistivity and Eliashberg equations (6 atoms, 432 k-points, 16-point q-mesh, 8,192-point fine k- and q-mesh): 18 min on 60 vCPUs (Intel Xeon).", "Together these used 18 vCPU-hours."]}}